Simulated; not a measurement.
{"formula": "InSe", "space_group": "P6_3/mmc", "property": "point defect", "of": {"defect": "P on Se's site"}, "method": {"name": "HSE06 supercell at one k-point, with the atoms held where r²SCAN+rVV10 left them after a search in PBEsol, and corrected for its size", "program": "VASP 6.6.1, with our DFT code for the band gap and the permittivities, and pydefect 0.10.1 for the correction", "known_error": "Only two deep acceptors' levels were checked, which were 0.06 and 0.13 eV deeper than measured."}, "notes": ["Charges from +1 to −1 were calculated, in a supercell of 56 atoms whose images lie 10.6 Å apart. There, at one mean-value k-point, away from Γ, VASP relaxed seven defect structures with PBEsol, and then, with r²SCAN+rVV10, the best at each charge that the defect held. A relaxation stops, often at its first step in the second functional, once it is predicted to gain under 4 meV more in the first or 8 meV in the second, and that gain is counted. One that runs out of steps may have up to 50 meV left. The size correction (after Kumagai and Oba) uses a static permittivity of 7.4 to 10.5 by axis.", "Only the nearest neighbours are listed, so longer bonds may be left out."], "caution": "The crystal's structure or ground state is in some doubt; see the notes after the results.", "values": {"host_band_gap_eV": 1.2, "stable_charges": [0, -1], "transition_levels": [{"charges": "0/-1", "above_valence_band_eV": 0.28, "below_conduction_band_eV": 0.92}]}, "structure": {"cell": {"a": 4.017, "c": 16.931}, "sites": [["In", "4f", "1/3", "2/3", 0.1677], ["Se", "4f", "1/3", "2/3", 0.5928]], "relaxed_in": "r²SCAN+rVV10", "starting_structure": "a calculated one from the Materials Project"}, "ground_state": {"method": "r²SCAN+rVV10", "program": "our DFT code", "energy_above_hull_meV_per_atom": 0, "magnetic_order": "none"}, "notes_on_the_results": {"notes": ["VASP then ran HSE06 on three of the defect's structures and on the perfect cell, with the atoms held. Those are the states that were stable in r²SCAN or might become so, and the hybrid hasn't tested any other charge. The valence-band top is the perfect cell's highest level, moved by r²SCAN's step from its k-point to the true top, and the gap of 1.2 eV is HSE06's by our DFT code.", "As the Fermi level rises through the gap, the defect's charge goes from 0 to −1. (0/−1) lies 0.28 eV above the valence-band top and 0.92 eV below the conduction-band bottom. No positive state was found to be stable in the gap (though the crossing (+1/0) lies only 0.40 eV inside the valence band).", "Counting from the valence-band top, the study from r²SCAN+rVV10's energies, in the same gap, has (0/−1) at 0.23 eV.", "At a charge of −1, it has 3 In at 2.52 Å, where Se had 3 In at 2.64 Å. At a charge of 0, with one unpaired electron and 44% of the atoms' spin on one P, it has 3 In at 2.51 Å, where Se had 3 In at 2.64 Å.", "The remaining notes are on the crystal's structure and ground state.", "At its size, the gap in r²SCAN+rVV10 is typically 20 to 40% too narrow, by our tests, and can be under half the real one."]}, "run_times": {"this_property": ["Our DFT code, r²SCAN single point, 2 runs (8 atoms): 5 s (72 k-points) and 9 s (243 k-points) on 4 vCPUs (Intel Xeon 6975P-C).", "Our DFT code, r²SCAN single point with band energies, 3 runs (8 atoms): from 6 s (98 k-points, bands at 4 k-points) to 9 s (128 k-points, bands at 78 k-points) on 4 vCPUs, summing to 23 s.", "Our DFT code, HSE06 single point (8 atoms, 98 k-points): 26 s on 16 vCPUs (AMD EPYC).", "Our DFT code, r²SCAN DFPT Γ-point phonons, permittivity and Born charges with their ground state (8 atoms, 128 k-points, 128-point k-mesh for the density and further k-points of its own for the field's response): 24 s on 16 vCPUs (AMD EPYC).", "pydefect, finite-size charge corrections, 8 runs: 2 to 3 s each on 4 vCPUs (AMD EPYC), summing to 18 s.", "Its runs, timed or not, include those on the perfect crystal, and the semilocal search for the defect's structures."]}}